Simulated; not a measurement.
{"molecule": "ZnMe(vinyl)", "what": "The cross section and rate for the ionisation of methyl(vinyl)zinc by electrons, with its polarisability, in the gas", "formula": "C3H6Zn", "ligands": {"Me": "methyl", "vinyl": "vinyl"}, "about": "Each species is calculated as one molecule in vacuum, in its lowest form found. Molecules are chosen to fill series, and some have never been made.", "series": ["The ions of MMe(vinyl), in the gas", "The ions of Zn(vinyl)X, in the gas", "The ions of ZnMeX, in the gas", "The ions of ZnMe₂₋ₙ(vinyl)ₙ, in the gas"], "method": {"structure": "The lowest form found of the neutral, a singlet, from starts that the learned potential OrbMol-v2 proposed. It was relaxed in ωB97X-D3(BJ), in PySCF.", "cross_section": "The binary-encounter-Bethe (BEB) model of Kim and Rudd (Phys. Rev. A 50, 3954), a formula with no fitted constant, on the binding and kinetic energies of Hartree–Fock orbitals from PySCF 2.15.1. Those are in def2-TZVP. The level with the largest share (99%) of the orbital that ωB97X-D3(BJ)'s ion lacks is moved to ωB97M-V's vertical ionisation energy, as is any that lies above that, and the others keep Hartree–Fock's energies, which are often too deep. The rates depend strongly on those levels, so they're rougher than the peak. It's the total over all the ions that a collision gives, but leaves out excitation followed by autoionisation. Orbitals of like energies are listed together. Atoms beyond Ne have that basis uncontracted, and SBKJC core potentials, after Huo and Kim (Chem. Phys. Lett. 319, 576). Ionisation from those cores is left out.", "on_G₀W₀'s_levels": "The same sum, on ωB97X-D3(BJ)'s orbitals in that basis, with their binding energies from PySCF's G₀W₀ (density-fitted, by analytic continuation), and with no level moved. Each estimates a band of the photoelectron spectrum, without spin–orbit coupling, though beyond about 20 eV a real band often breaks up into satellites. Levels that DFT puts deeper than 40 eV only keep DFT's energies, and are marked so. A level's make-up is Löwdin's, in the free atoms' orbitals.", "dipole_and_polarisability": "ωB97M-V without its VV10 term, in PySCF, with all electrons in x2c-TZVPPall and diffuse functions. The polarisability is the electronic part alone, from the dipole in small static fields."}, "checks_against_measurements": ["On 13 measured peak cross sections of main-group molecules (etchants, CO2 and halides of Si, Ga, Ge and Sn), BEB on Hartree–Fock's levels is off by a mean of 1.54 Å² (20.6%), and it misses the limits that were set beforehand (20% in values, 50% in their differences, and 85% of those with the right sign). Its mean signed error is -9.8%, and its largest is 3.71 Å². Its differences between related molecules are 38% off, and 10 of the 11 that are clearly not zero have the right sign. On those 13, BEB on G₀W₀'s levels is off by 22.7%, and misses the limits too. On 7 more (alcohols, oxides of nitrogen and C2H2), which are too few to judge, the two are off by 12.5% and 20.6%, or 16.1% and 19.5% with a rough value for SiMe4.", "The rates, and the cross sections away from the peak, aren't checked.", "On 240 measured photoelectron bands up to 20 eV, of 50 small closed-shell molecules with no metal (matched in order), G₀W₀ is off by a mean of 0.24 eV (1.6%) and at most 1.0 eV, which passes the limit of 3% that was set beforehand. On 58 measured first bands of closed shells, many with heavy atoms, G₀W₀ is off by a mean of 0.15 eV (1.3%) and at most 0.5 eV, which passes the limit of 3% that was set beforehand. Radicals' aren't checked.", "On 16 measured polarisabilities (of hydrides, halides, three metallocenes and OsO4), ωB97M-V is off by a mean of 0.31 Å³ (3.6%), which passes the limit of 6% that was set beforehand, as do its trends. It had no case like this one, so this counts as unchecked."], "vertical_ionisation_energy_eV": {"ωB97M-V": 9.54, "PBE0-D3(BJ)": 9.27, "r²SCAN-D4": 9.14, "B2GP-PLYP-D3(BJ)": 9.45, "CCSD(T)": 9.55}, "Hartree–Fock_orbitals_[binding_eV,kinetic_eV,electrons]": [[9.8, 26.9, 2], [10.1, 32.0, 2, "moved to the ionisation energy"], [11.7, 34.3, 2], [14.3, 29.0, 4], [14.8, 35.5, 2], [16.5, 31.6, 2], [20.0, 116.8, 2], [21.2, 261.6, 2], [21.3, 300.7, 6], [21.4, 218.1, 2], [24.7, 43.8, 2], [27.5, 41.9, 2], [105.8, 151.2, 6], [158.1, 79.2, 2], [304.9, 435.9, 6]], "BEB_cross_section_Å²": {"10 eV": 0.0879, "12 eV": 0.726, "15 eV": 1.91, "20 eV": 4.23, "30 eV": 7.49, "50 eV": 10.2, "70 eV": 10.8, "100 eV": 10.5, "200 eV": 8.6, "500 eV": 5.32, "1000 eV": 3.34}, "its_peak": {"eV": 75, "Å²": 10.8}, "BEB_rate_coefficient_for_Maxwellian_electrons_m³_per_s": {"kT = 2 eV": {"value": 3.5e-16, "with_the_methods'_highest_and_lowest_ionisation_energies": [3.5e-16, 4e-16]}, "kT = 3 eV": {"value": 2.6e-15, "with_the_methods'_highest_and_lowest_ionisation_energies": [2.6e-15, 2.9e-15]}, "kT = 5 eV": {"value": 1.6e-14, "with_the_methods'_highest_and_lowest_ionisation_energies": [1.6e-14, 1.7e-14]}, "kT = 10 eV": {"value": 7.8e-14, "with_the_methods'_highest_and_lowest_ionisation_energies": [7.8e-14, 8e-14]}}, "on_G₀W₀'s_levels": {"G₀W₀_levels_[binding_eV,kinetic_eV,electrons,make-up]": [[9.7, 33.4, 2, "79% C 2p"], [10.0, 31.5, 2, "97% C 2p"], [11.3, 41.1, 2, "52% C 2p, 29% Zn 4s"], [13.5, 44.0, 2, "55% C 2p, 36% H 1s"], [13.7, 38.0, 4, "59% C 2p, 32% H 1s"], [15.2, 58.7, 2, "60% C 2p, 24% H 1s"], [16.7, 251.4, 4, "82% Zn 3d"], [16.8, 299.5, 6, "98% Zn 3d"], [18.7, 52.4, 2, "31% C 2s, 29% H 1s"], [21.8, 37.7, 2, "53% C 2s, 40% H 1s"], [23.8, 42.0, 2, "67% C 2s"], [90.3, 150.6, 6, "100% Zn 3p", "DFT's"], [137.5, 78.8, 2, "99% Zn 3s", "DFT's"], [279.0, 435.5, 6, "99% C 1s", "DFT's"]], "BEB_cross_section_Å²": {"10 eV": 0.044, "12 eV": 0.657, "15 eV": 1.91, "20 eV": 4.34, "30 eV": 7.86, "50 eV": 10.8, "70 eV": 11.5, "100 eV": 11.3, "200 eV": 9.39, "500 eV": 5.89, "1000 eV": 3.72}, "its_peak": {"eV": 78, "Å²": 11.5}, "BEB_rate_coefficient_for_Maxwellian_electrons_m³_per_s": {"kT = 2 eV": 3.3e-16, "kT = 3 eV": 2.6e-15, "kT = 5 eV": 1.6e-14, "kT = 10 eV": 8.1e-14}, "agreement": "Its first level, at 9.68 eV, is 1% above ωB97M-V's vertical ionisation energy. Its peak is 7% above that on Hartree–Fock's levels, and its rate at kT = 3 eV is 2% below theirs."}, "in_ωB97M-V": {"dipole_moment_D": 0.18, "mean_polarisability_Å³": 9.54}, "atoms_in_ωB97X-D3(BJ)_Å": "Zn 0.000 0.000 0.000; C 0.150 1.157 -1.549; H 0.038 0.592 -2.479; H 1.124 1.654 -1.578; H -0.618 1.936 -1.538; C 0.936 -1.465 2.303; C -0.118 -1.148 1.547; H 1.937 -1.094 2.094; H 0.857 -2.113 3.175; H -1.069 -1.582 1.859", "run_times": ["ωB97X-D3(BJ) relaxations of a neutral species, with its vibrations, and its single points in four functionals and with spin–orbit coupling, and its ions at that structure, its Hartree–Fock orbitals and its dipole in small fields, in PySCF (10 atoms): 567 s on 4 vCPUs (AMD EPYC).", "ωB97X-D3(BJ) single points of a neutral and its cation, with the neutral's Hartree–Fock orbitals and G0W0 levels, in PySCF (10 atoms): 71 s on 4 vCPUs (AMD EPYC)."]}